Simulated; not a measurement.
{"formula": "Sr2Ga5Ge3", "space_group": "P-4m2", "property": "plasma frequency and Fermi velocity", "method": {"name": "r²SCAN", "program": "The DFT code and BoltzTraP2 26.3.1", "known_error": "In our tests on 28 metals, its plasma frequencies missed the measured ones by 13% in the median and were mostly too high, most of all in the magnets Fe and FeSn, at 1.7 and 2.6 times the measured."}, "notes": ["BoltzTraP2 interpolated the bands from 252 irreducible k-points. The sums over the Fermi surface are at 300 K, without spin–orbit coupling. The plasma frequency is Drude's, unscreened. All electrons are taken to have one mean free path λ, which isn't calculated. Correlations that make electrons heavier are left out."], "structure": {"cell": {"a": 4.672, "c": 9.964}, "sites": [["Sr", "2g", 0, 0.5, 0.2469], ["Ga", "1a", 0, 0, 0], ["Ga", "1b", 0.5, 0.5, 0], ["Ga", "1c", 0.5, 0.5, 0.5], ["Ga", "2g", 0, 0.5, 0.8748], ["Ge", "1d", 0, 0, 0.5], ["Ge", "2g", 0, 0.5, 0.6203]], "relaxed_in": "r²SCAN", "starting_structure": "a calculated one from the Alexandria database"}, "values": {"plasma_frequency_eV": 5.41, "rms_fermi_velocity_1e5_m_per_s": 9.87, "resistivity_times_mean_free_path_1e-16_ohm_m2": 18.2, "lowest_plasma_frequency_eV": 1.33, "highest_plasma_frequency_eV": 6.56, "resistivity_times_mean_free_path_along_best_axis_1e-16_ohm_m2": 12.6, "resistivity_times_mean_free_path_along_worst_axis_1e-16_ohm_m2": 169}, "ground_state": {"method": "r²SCAN", "program": "dft", "energy_above_hull_meV_per_atom": 85, "magnetic_order": "none"}, "notes_on_the_results": {"notes": ["The plasma frequency is 6.56 eV in the ab plane and 1.33 along c, with a root mean square of 5.41. On their own k-mesh, these sums have 0.25 states per eV and atom at the Fermi level.", "The resistivity times λ is 12.6 × 10⁻¹⁶ Ω m² in the ab plane and 169 along c, with a harmonic mean of 18.2."]}, "run_times": {"this_property": ["r²SCAN single point with band energies (10 atoms, 196 k-points, bands at 50 k-points): 24 s on 4 vCPUs (AMD EPYC).", "r²SCAN single point with band energies, 4 runs (10 atoms, 196 k-points): from 12 s (bands at 105 k-points) to 29 s (bands at 320 k-points) on 16 vCPUs (AMD EPYC), summing to 81 s.", "BoltzTraP2, band interpolation and Boltzmann transport, 3 runs (10 atoms, 5 bands): from 9 s (50 irreducible k-points) to 10 s (105 irreducible k-points) on 4 vCPUs (AMD EPYC), summing to 28 s.", "Together these used 25 vCPU-minutes."]}}